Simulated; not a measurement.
{"formula": "K2LiUSe4", "space_group": "P2/m", "property": "refractive index and optical absorption", "method": {"name": "r²SCAN+rVV10 by independent particles, moved to HSE06's gap, without excitons, local fields, phonons or spin–orbit coupling", "program": "dft", "known_error": "We have no test on magnets, and in our tests on 54 other crystals with direct gaps over 1.2 eV, it missed the refractive index measured below the gap by 3% on average."}, "notes": ["In a magnet one shift for all transitions is crude, and those within an ion's own shell, which colour many such crystals, are missing. With uranium, spin–orbit coupling could lower the edge by anything from almost nothing to about 1.2 eV, and no value from this spectrum is corrected for that. If p, d or f levels of uranium form a band edge, spin–orbit coupling mixes them, which can brighten a weak or forbidden transition, though not one that parity forbids, and can shrink the spread between polarisations. r²SCAN+rVV10 misplaces the f levels of uranium, so the transitions from or to them are unreliable.", "Spin–orbit coupling, which is left out, splits a partly filled f shell, and may change the gap and this spectrum markedly.", "The onsets share the error of HSE06's gap. We have no test on such magnets, and in our tests on four magnetic dioxides of actinides HSE06 missed the measured gap by 0.3 eV on average.", "The remaining notes are on the crystal's structure and ground state.", "A partly filled 5f shell has several states in r²SCAN, and a calculation can end in one that is up to 0.1 eV per atom above the lowest, with another gap and another ranking of the magnetic orders.", "The ground state's moments on uranium are the spins alone, without the orbital moments that spin–orbit coupling brings. The real moments on uranium, and their order, may be quite different, or they may vanish.", "r²SCAN puts the filled 5f levels of uranium too high and the empty ones too low, so the real gap may be much wider than r²SCAN's.", "With spin–orbit coupling a gap in r²SCAN+rVV10 is usually too narrow, so it needn't be nearer the real one than the gap without.", "r²SCAN+rVV10 can choose the wrong magnetic order, or give one to a crystal that really has none."], "caution": "Some of these results are doubtful; see the notes after them.", "structure": {"cell": {"a": 6.97, "b": 4.239, "c": 7.824, "beta": 107.5}, "sites": [["K", "1a", 0, 0, 0], ["K", "1e", 0.5, 0.5, 0], ["Li", "1f", 0, 0.5, 0.5], ["U", "1g", 0.5, 0, 0.5], ["Se", "2m", 0.2519, 0, 0.701], ["Se", "2n", 0.2702, 0.5, 0.3]], "relaxed_in": "r²SCAN+rVV10", "starting_structure": "a calculated one from the Alexandria database"}, "values": {"refractive_index_at_long_wavelengths": 2.37, "electronic_permittivity": 5.6, "refractive_index_at_589_nm": 2.62, "refractive_index_at_589_nm_by_polarisation": {"at 46° from c": 2.36, "at 28° from a": 2.69, "along b": 2.79}, "birefringence_at_long_wavelengths": 0.323, "birefringence_at_589_nm": 0.437, "abbe_number": null, "onset_of_direct_absorption_at_1_per_μm_eV": 1.9, "onset_above_band_gap_eV": 0.07, "onset_of_direct_absorption_at_10_per_μm_eV": 2.49, "direct_absorption_at_589_nm_per_μm": 1.5, "efficiency_of_an_ideal_solar_cell_0.5_μm_thick_by_direct_absorption_percent": 22.4}, "ground_state": {"method": "r²SCAN+rVV10", "program": "dft", "energy_above_hull_meV_per_atom": 25, "magnetic_order": "antiferromagnetic"}, "notes_on_the_results": {"notes": ["Every transition is moved up by 0.80 eV, which makes the least direct gap 1.87 eV, as in HSE06. The band gap in HSE06 is 1.83 eV, and without phonons nothing is absorbed between the two.", "The transition across r²SCAN+rVV10's least direct gap is forbidden or nearly so: its Kane energy 2|p|²/m is under 0.01 eV. No transition at that point up to 3.0 eV higher has a mean Kane energy of 1 eV.", "Some polarisation reaches 1 per μm at 1.88 eV, and at 2.41 eV all of them do, a spread of 0.52 eV. The first polarisation lies at 26° from a and the last at 40° from c, 86° apart.", "Up to 9 eV, the mean ε₂, smoothed by 0.1 eV, has peaks of 0.58 at 2.0 eV, 5.0 at 4.4 eV, 5.3 at 5.7 eV and 4.9 at 7.2 eV.", "Light of 589 nm lies above the direct gap, so the index there is the real part of a complex one, which we haven't tested and which can change fast with the wavelength. The mean index rises by 0.2320 from 656 to 486 nm, for an Abbe number of 7.0, which doesn't count, since the crystal absorbs at or near those wavelengths.", "Sunlight (AM1.5G) offers 18.7 mA/cm² above the band gap of 1.83 eV, of which a film 500 nm thick on a mirror, with no reflection at its front, absorbs 15.9. With only the radiative loss of a perfect absorber with that gap, a film's efficiency would be 22.4%."]}, "run_times": {"this_property": ["HSE06 single point with band energies, 2 runs (16 atoms, 20 k-points, bands at 10 k-points, spin-polarised): 11 to 14 min each on 16 vCPUs (Intel Xeon).", "PBEsol+U single point, 2 runs (16 atoms, 6 k-points, spin-polarised): 10 to 31 s each on 4 vCPUs (Intel Xeon).", "PBEsol+U search for the lowest filling of the orbitals (16 atoms, 6 k-points, spin-polarised, light settings): 64 s on 4 vCPUs (Intel Xeon).", "r²SCAN+rVV10 single point with independent-particle optics, 2 runs (16 atoms, 90 k-points, spin-polarised): 86 s (1 k-point for the optics, 49 empty bands) and 19 min (103 empty bands, k·p interpolation between the k-points) on 16 vCPUs (Intel Xeon).", "Together these used 12 vCPU-hours."]}}